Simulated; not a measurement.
{"formula": "Sr2AgPtO6", "space_group": "P2_1/c", "property": "magnetic ground state among collinear orders", "method": {"name": "r²SCAN", "program": "dft", "known_error": "On oxides and halides that come out as metals without a U in our tests, it told rightly whether a magnet has a net moment or is an antiferromagnet in 25 of 44, and gave moments to 32 of 38 that have no magnetic order. Its competing phases and elements may have used any of our builds. Put on one zero, their energies agreed within 0.13 meV per atom in nine of ten, but about one magnetic run in fifty ended in another state."}, "notes": ["The moments are spins alone, and a site's is that within a sphere whose radius is about 0.4 of its atom's shortest bond.", "A label such as O1 counts that element's sites, in the structure's order.", "The values with spin–orbit coupling rest on a further run, with no atom moved and the spins started along c. All the others leave it out.", "Without a U, r²SCAN can turn an insulating oxide or halide with moments into a metal.", "The magnetic orders were compared without spin–orbit coupling, which is strong on Pt, and can change which is lowest.", "r²SCAN can give a metal moments that are too large, or that the real one lacks, and can choose the wrong order."], "caution": "Some of these results are doubtful; see the notes after them.", "values": {"magnetic_order": "ferromagnetic", "kind_of_order_is_decided_in_this_method": true, "net_moment_μB_per_formula_unit": 3.0, "magnetisation_T": 0.26, "site_moments_μB": {"Ag": 0.51, "Pt": 0.55, "O1": 0.29, "O2": 0.26, "O3": 0.27}, "spin_polarisation_at_fermi_level_percent": -100, "whole_band_gap_of_the_insulating_spin_eV": 2.55, "with_spin_orbit": {"sizes_of_spin_moments_μB": {"Ag": 0.51, "Pt": 0.47, "O": 0.25}, "net_spin_moment_μB_per_formula_unit": 2.75}, "without_it_on_the_same_k_points": {"sizes_of_spin_moments_μB": {"Ag": 0.51, "Pt": 0.55, "O": 0.27}, "net_spin_moment_μB_per_formula_unit": 3.0}, "list_of_orders": [{"order": "parallel spins", "energy_meV_per_magnetic_atom": 0}, {"order": "spins opposed in half of the Ag–Pt pairs at 4.00 Å, none at 4.09 Å and none of the Ag–Ag pairs at 5.68 Å", "energy_meV_per_magnetic_atom": 31}, {"order": "spins opposed in none of the Ag–Pt pairs at 4.00 Å, half at 4.09 Å and all of the Ag–Ag pairs at 5.68 Å (0.4 μB on Pt)", "energy_meV_per_magnetic_atom": 40}]}, "structure": {"cell": {"a": 5.681, "b": 5.89, "c": 9.822, "beta": 125.38}, "sites": [["Ag", "2a", 0, 0, 0], ["Sr", "4e", 0.2376, 0.0562, 0.7508], ["Pt", "2d", 0.5, 0, 0.5], ["O", "4e", 0.1758, 0.1866, 0.4562], ["O", "4e", 0.2689, 0.7206, 0.4512], ["O", "4e", 0.3544, 0.0289, 0.2644]], "relaxed_in": "r²SCAN", "starting_structure": "a calculated one from the Alexandria database"}, "ground_state": {"method": "r²SCAN", "program": "dft", "energy_above_hull_meV_per_atom": 80}, "notes_on_the_results": {"notes": ["By their coarse meshes of k-points, the list's energies can be several meV off.", "The polarisation is averaged over about 0.1 eV, and is negative since it favours the minority spin.", "The pairs that O bridges at over 140° are Ag–O–Pt at 4.00 Å (150°) and 4.09 Å (149 to 151°).", "This is the lowest state found from 25 collinear starts. The list's distances and energies, per Ag or Pt atom, are from rougher runs with fewer k-points, on the structure relaxed from parallel spins. With the two compared states relaxed and with the full k-points, the best other state of short period (spins opposed in none of the Ag–Pt pairs at 4.00 Å, half at 4.09 Å and all of Ag–Ag at 5.68 Å) lies 36 meV per Ag or Pt atom higher. An order that turns over less often, as with two layers up and two down, or unevenly, as with one spin in four, lies closer to parallel spins, at +27 meV per Ag or Pt atom with the full k-points, but isn't counted as the best other state. The list leaves out further states, from +46 up.", "It is a half-metal, with its gap in the majority spin."]}}